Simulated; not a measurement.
{"formula": "GeP3", "space_group": "R-3m", "property": "surface energy and work function", "of": {"face": "(1 0 -1 4)", "termination": "2 P, with P at 0.61 Å beneath it as cut"}, "method": {"name": "r²SCAN on a slab", "program": "dft", "known_error": "In our r²SCAN tests, work functions were 0.2 eV too low on average and up to 0.7 (37 faces of 16 crystals), and five elements' mean surface energies within 21% of measurement; compounds' are untested."}, "notes": ["The surface stress is rough: in our test on one face of a metal, it went from 0.8 to 1.9 N/m with the mesh and the thickness.", "Layers, chains or molecules can stay where the learned potential left them, with forces under the limit, so the outer atoms' moves are unsure.", "The cut breaks 3.2 Ge–P (2.46 Å) bonds per nm², besides 9.6 Ge–P (2.89 Å) contacts, for the two new faces together.", "The slab is bare and stoichiometric. A learned potential (PET-OMat) chose its cut and starting positions, from which r²SCAN relaxed it. A reconstruction may have been missed, and no other thickness was tried."], "values": {"surface_energy_J_per_m2": 0.35, "work_function_eV": 5.04, "tensile_surface_stress_averaged_over_directions_N_per_m": 0.1, "outer_atoms_move_out_from_slab_middle_A": {"P": -0.15}}, "structure": {"cell": {"a": 7.065, "c": 10.093}, "sites": [["Ge", "6c", 0, 0, 0.2362], ["P", "18h", 0.1589, 0.8411, 0.5526]], "relaxed_in": "r²SCAN", "starting_structure": "a measured one from the Crystallography Open Database", "slab": {"atoms": 40, "thickness_A": 11.7, "surface_cell": {"a": 7.07, "b": 8.82, "gamma": 90.0}}}, "ground_state": {"method": "r²SCAN", "program": "dft", "energy_above_hull_meV_per_atom": 50, "magnetic_order": "none"}, "run_times": {"this_property": ["The learned potential PET-OMat, first guess at the structure, which DFT may not use (8 atoms): 13 s on 4 vCPUs (AMD EPYC).", "The learned potential PET-OMat, screening and relaxations of candidate slabs, 3 runs (at most 112 atoms): from 31 s (1 face) to 4.7 min (13 faces) on 16 vCPUs, summing to 5.8 min.", "r²SCAN relaxation in a fixed cell, 3 runs (cell with vacuum): from 16 s (24 atoms, 49 k-points, 6 steps) to 38 s (40 atoms, 30 k-points, 6 steps) on 16 vCPUs (AMD EPYC), summing to 71 s.", "r²SCAN single point, 5 runs: from 13 s (32 atoms, 64 k-points, cell with vacuum) to 33 s (40 atoms, 56 k-points, cell with vacuum) on 16 vCPUs (AMD EPYC), summing to 1.7 min.", "r²SCAN single point (8 atoms, 1,280 k-points): 34 s on 4 vCPUs (AMD EPYC).", "Together these used 2.4 vCPU-hours.", "These runs were for 3 cuts of its faces together."]}}